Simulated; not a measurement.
{"formula": "Li6AsP", "space_group": "P-6m2", "property": "effective masses", "method": {"name": "r²SCAN without spin–orbit coupling or phonons, as the bare bands' conductivity masses, averaged over each edge's carriers at 300 K", "program": "The DFT code and BoltzTraP2 26.3.1", "known_error": "In our tests against HSE06 with spin–orbit coupling, r²SCAN's mean masses were 8% off for the electrons of 12 semiconductors and 13% off for the holes of nine, which were mostly too light."}, "notes": ["A carrier's mass is the harmonic mean over directions.", "The distance to the next band is the least at one k-point, among the states within 0.1 eV of the edge.", "Spin–orbit coupling splits a degenerate valence top, and can make the holes' density-of-states mass lighter."], "values": {"electron_mass_mₑ": 0.31, "electron_masses_by_direction_mₑ": {"in the ab plane": 0.36, "along c": 0.25}, "electron_density_of_states_mass_mₑ": 0.5, "effective_density_of_conduction_states_at_300_K_per_cm3": 8.8e+18, "conduction_bottom_at": "K", "distance_to_the_next_conduction_band_eV": 4.13, "hole_mass_mₑ": 0.93, "hole_masses_by_direction_mₑ": {"in the ab plane": 0.69, "along c": 2.8}, "hole_density_of_states_mass_mₑ": 1.8, "effective_density_of_valence_states_at_300_K_per_cm3": 6.2e+19, "valence_top_at": "Γ", "distance_to_the_next_valence_band_eV": 0.0}, "structure": {"cell": {"a": 4.291, "c": 7.664}, "sites": [["Li", "1a", 0, 0, 0], ["Li", "1b", 0, 0, 0.5], ["Li", "2h", "1/3", "2/3", 0.3376], ["Li", "2i", "2/3", "1/3", 0.1687], ["As", "1c", "1/3", "2/3", 0], ["P", "1f", "2/3", "1/3", 0.5]], "relaxed_in": "r²SCAN", "starting_structure": "a calculated one from the Open Quantum Materials Database"}, "ground_state": {"method": "r²SCAN", "program": "dft", "energy_above_hull_meV_per_atom": 3, "magnetic_order": "none"}, "notes_on_the_results": {"notes": ["Two bands meet at the valence top, to within 5 meV.", "The remaining notes are on the crystal's structure and ground state.", "At its size, the gap in r²SCAN is typically 20 to 40% too narrow, by our tests, and can be under half the real one."]}, "run_times": {"this_property": ["r²SCAN single point with band energies, 4 runs (8 atoms, 81 k-points): from 8 s (bands at 31 k-points) to 16 s (bands at 121 k-points) on 4 vCPUs (Intel Xeon), summing to 46 s.", "r²SCAN single point with band energies, 2 runs (8 atoms, 81 k-points, bands at 320 k-points): 5 to 9 s each on 16 vCPUs (Intel Xeon).", "BoltzTraP2, band interpolation and Boltzmann transport (8 atoms, 5 bands, 308 irreducible k-points): 23 s on 4 vCPUs (AMD EPYC).", "Together these used 8.3 vCPU-minutes."]}}